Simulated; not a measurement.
{"formula": "RbHfTiN3", "space_group": "Cmcm", "property": "band gap", "method": {"name": "HSE06, without phonons or spin–orbit coupling, but for the values that name the coupling", "program": "dft", "known_error": "In our tests on 150 semiconductors to which it gave 1 to 4 eV, HSE06 missed the measured gap by 0.3 eV on average, and was up to about 1 eV too narrow in ionic ones."}, "notes": ["The change that spin–orbit coupling makes to the gap is from HSE06 made self-consistent with it.", "Coordinates of k are in the reciprocal axes of the conventional cell."], "structure": {"cell": {"a": 5.722, "b": 10.497, "c": 5.729}, "sites": [["Rb", "4c", 0, 0.2478, 0.25], ["Hf", "4c", 0, 0.5693, 0.25], ["Ti", "4c", 0, 0.937, 0.25], ["N", "4c", 0, 0.7629, 0.25], ["N", "8e", 0.2448, 0, 0]], "relaxed_in": "r²SCAN", "starting_structure": "a calculated one, made by putting other elements into a structure from the Materials Project or the Crystallography Open Database and relaxing it with the learned potential PET-OMat"}, "values": {"band_gap_eV": 2.01, "gap_type": "direct", "valence_top_at": "Γ", "conduction_bottom_at": "Γ", "least_direct_gap_eV": 2.01, "band_gap_with_spin_orbit_eV": 2.01, "least_direct_gap_with_spin_orbit_eV": 2.01}, "ground_state": {"method": "r²SCAN", "program": "dft", "energy_above_hull_meV_per_atom": 15, "band_gap_eV": 1.29, "band_gap_with_spin_orbit_eV": 1.27, "magnetic_order": "none"}, "notes_on_the_results": {"notes": ["The valence bands are as high at the zone-boundary point k = (0, 1, 0), to within 0.01 eV.", "The remaining notes are on the crystal's structure and ground state.", "The crystal's relaxation began in space group C2/c with 12 atoms in the primitive cell, and ended within 0.03 Å of the higher symmetry of space group Cmcm."]}, "run_times": {"this_property": ["HSE06 single point with band energies, 2 runs (12 atoms): 32 s (90 k-points, bands at 4 k-points) and 35 s (3×3×3 k-mesh, bands at 1 k-point) on 16 vCPUs.", "HSE06+SOC single point with band energies (12 atoms, 3×3×3 k-mesh, bands at 1 k-point): 75 s on 16 vCPUs (AMD EPYC).", "Together these used 38 vCPU-minutes."]}}